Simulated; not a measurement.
{"formula": "EuAmZrVO6", "space_group": "Cm", "property": "electric field gradients and quadrupole couplings", "method": {"name": "r²SCAN+U (U = 1 eV on V)", "program": "dft", "known_error": "In our tests on 74 crystals, none a known magnet or with a U, 83 quadrupole couplings lay typically 10% from the measured ones, but small ones can be far off, and in four salts with nearly degenerate d orbitals Fe's Mössbauer splittings were mostly 1.6 to 3 times too large."}, "notes": ["The gradients are for atoms at rest. Vzz is the tensor's principal value of largest size. A coupling is the size of eQVzz/h, for the isotope's tabulated quadrupole moment Q (Stone, IAEA, INDC(NDS)-0833, 2021). A site's number counts its element's sites in the structure's order.", "Spin–orbit coupling is left out, which can move the gradients at and beside Eu and Am. In our tests it moved some heavy elements' by next to nothing, and Bi's in Bi₂Se₃ by over half.", "The gradients are those of the magnetic state, whose order, uneven filling of the orbitals or slight distortion can give a site a gradient or an asymmetry that the structure's symmetry forbids. Where it makes a site's atoms differ, the largest is given. An NQR line leaves out the hyperfine field of that order, which would split it.", "The remaining notes are on the crystal's structure and ground state.", "Nearly all the compounds of Am from which the hull is built are copies of like elements' compounds, so a missing competing phase is likelier than usual.", "r²SCAN can make the volume of a compound of divalent Eu 5% too small.", "A partly filled 5f shell has several states in r²SCAN, and a calculation can end in one that is up to 0.1 eV per atom above the lowest, with another gap and another ranking of the magnetic orders. In our tests against measurement, r²SCAN bound trivalent americium too weakly, by about 0.8 eV for each Am atom, and tetravalent by 0.4. So it can make americium divalent where it really isn't.", "The ground state's moments on americium are the spins alone, without the orbital moments that spin–orbit coupling brings. In trivalent americium, the usual kind, the orbital moment cancels the spin, so americium may really have no moment.", "r²SCAN+U can choose the wrong magnetic order, or give one to a crystal that really has none.", "With a U, an order of the d orbitals can distort a crystal far more than it really does."], "caution": "Some of these results are doubtful; see the notes after them.", "values": {"sites": {"Eu": {"Vzz_1e21_V_per_m2": null}, "Am": {"Vzz_1e21_V_per_m2": null}, "Zr": {"Vzz_1e21_V_per_m2": -2.74, "asymmetry": 0.78, "isotope": "91Zr", "quadrupole_coupling_size_MHz": 11.7, "highest_NQR_line_MHz": 3.2}, "V": {"Vzz_1e21_V_per_m2": 7.52, "asymmetry": 0.07, "Vzz_axis": "along a", "isotope": "51V", "quadrupole_coupling_size_MHz": 9.46, "highest_NQR_line_MHz": 2.03}, "O1": {"Vzz_1e21_V_per_m2": -1.23, "asymmetry": 0.84, "isotope": "17O", "quadrupole_coupling_size_MHz": 0.76, "highest_NQR_line_MHz": 0.206}, "O2": {"Vzz_1e21_V_per_m2": -1.68, "asymmetry": 0.12, "isotope": "17O", "quadrupole_coupling_size_MHz": 1.04, "highest_NQR_line_MHz": 0.311}, "O3": {"Vzz_1e21_V_per_m2": 1.26, "asymmetry": 0.4, "isotope": "17O", "quadrupole_coupling_size_MHz": 0.777, "highest_NQR_line_MHz": 0.226}, "O4": {"Vzz_1e21_V_per_m2": -0.96, "asymmetry": 0.55, "isotope": "17O", "quadrupole_coupling_size_MHz": 0.595, "highest_NQR_line_MHz": 0.17}}}, "structure": {"cell": {"a": 9.745, "b": 5.622, "c": 5.704, "beta": 125.34}, "sites": [["Eu", "2a", 0, 0, 0], ["Am", "2a", 0.4938, 0, 0.4627], ["Zr", "2a", 0.2472, 0, 0.7334], ["V", "2a", 0.7478, 0, 0.2349], ["O", "2a", 0.5017, 0, 0.8934], ["O", "2a", 0.9932, 0, 0.5705], ["O", "4b", 0.1942, 0.2566, 0.4283], ["O", "4b", 0.3008, 0.252, 0.0453]], "relaxed_in": "r²SCAN+U (U = 1 eV on V)", "starting_structure": "a guess, made by putting other elements into another crystal's structure, with its cell estimated from like compounds, by learned potentials and a fit to DFT's volumes"}, "ground_state": {"method": "r²SCAN+U", "program": "dft", "energy_above_hull_meV_per_atom": 18, "magnetic_order": "ferromagnetic", "kind_of_order_is_decided_in_this_method": false}, "notes_on_the_results": {"notes": ["In 10²¹ V/m², Vzz comes out as −13.1 (asymmetry 0.67) at Eu. That isn't given as a value, since the f shell isn't half full, and this calculation can't be relied on for which of its orbitals are filled.", "In 10²¹ V/m², Vzz comes out as −26.4 (asymmetry 0.75) at Am. That isn't given as a value, since the f shell may be partly filled, and this calculation can't be relied on for which of its orbitals are filled.", "By Löwdin's projections, V's d orbitals hold 3.25 electrons, and dxy + dx²−y² − (dxz + dyz)/2 − dz² is +0.55, with z along the axis of Vzz. These counts move charge from anions to cations, so they compare only between sites with like neighbours, and to about 0.03 electron. A positive imbalance makes Vzz more positive, but uneven p orbitals, which aren't counted, often outweigh it.", "At Zr, O1, O2, O3 and O4, a coarser mesh of k-points may change the gradient by up to a quarter, or by 0.04 × 10²¹ V/m² where it is small.", "Where the asymmetry is near 1, Vzz's sign and axis say little.", "The remaining notes are on the crystal's structure and ground state.", "The crystal's relaxation began in space group F-43m with 10 atoms in the primitive cell, and didn't keep that symmetry.", "The magnetic order is undecided, since the lowest states are too close to rank with confidence.", "The electrons with a U may settle in several states, and this is the lowest that a search found in this cell.", "r²SCAN puts europium's filled 4f states too high, which often closes a gap, and then makes its magnetic order unreliable. In that functional the crystal's electrons nearly fill whole bands, so the real one may well be a semiconductor. r²SCAN puts the filled 5f levels of americium too high and the empty ones too low, which can close a gap, and then makes its magnetic order unreliable."]}, "run_times": {"this_property": ["r²SCAN+U single point with electric field gradients, 2 runs (10 atoms, spin-polarised): 6.1 min (1,584 k-points) and 13 min (15×15×15 k-mesh) on 16 vCPUs (Intel Xeon).", "r²SCAN+U single point (10 atoms, 864 k-points, spin-polarised): 6.5 min on 16 vCPUs (Intel Xeon).", "Together these used 6.9 vCPU-hours."]}}